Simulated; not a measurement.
{"formula": "CoI2", "space_group": "P-3m1", "property": "relaxed structure and ground state", "method": {"name": "r²SCAN+U+rVV10 (U = 2.3 eV on Co)", "program": "dft", "spin_orbit_shift_from": {"band gap": "r²SCAN+U+rVV10+SOC", "formation energy": "r²SCAN+U+rVV10+SOC"}, "in_general": "The crystal is relaxed with density functional theory in a plane-wave PAW code, using r²SCAN+U+rVV10, with spin. That is r²SCAN, a meta-GGA functional, with the nonlocal rVV10 term for dispersion forces and Dudarev's U of 1.4 eV on Ti, 1 eV on V, 1 eV on Cr, 1.7 eV on Mn, 2.5 eV on Fe, 2.3 eV on Co, 2.4 eV on Ni, 2.7 eV on Mo and 3 eV on W. DFT starts from a learned potential's guess (PET-MAD or PET-OMat) where that lies near the starting structure, and from the starting structure too where the guess goes far. A few collinear magnetic orders are tried wherever a moment survives, and the relaxation keeps the starting symmetry unless such an order, or an order of the orbitals, lowers it. All this is at 0 K, for perfectly ordered crystals, without zero-point energy or spin–orbit coupling. Each U acts on the metal's d orbitals, made orthogonal to its neighbours' orbitals. Shinagawa et al. fitted the values to oxides' enthalpies and cathodes' voltages (2026, arXiv:2611.35542), and we refitted V's and Fe's to measured enthalpies, since theirs act on other orbitals and are too strong on these. With a U the d electrons can settle in several states. So where a magnetic ion's electrons have a choice of orbitals, or a magnet has little or no gap, the DFT code searches for the lowest state within the cell. Where its orbitals have less symmetry than the crystal, the atoms are free to follow. Bonding puts some charge into orbitals that are formally empty, most often under 0.4 of an electron for each orbital and spin, but up to about 0.75 in those that point at the anions around trivalent or tetravalent Mn or Ni. So a d shell's printed occupations add up to more than its ion's count, by about 0.3 for a divalent ion in an oxide, 1 for a trivalent one, 2 for a tetravalent one, and 2 to 4.5 where it is formally empty.", "caveats": ["The reference energies of O₂, F₂, Cl₂ and each metal with a U, and most values of U, were fitted to measured formation enthalpies, which may have included this crystal's."]}, "caution": "Some of these results are doubtful; see the notes after them.", "structure": {"cell": {"a": 4.039, "c": 6.642}, "sites": [["Co", "1a", 0, 0, 0], ["I", "2d", "1/3", "2/3", 0.2357]], "relaxed_in": "r²SCAN+U+rVV10 (U = 2.3 eV on Co)", "starting_structure": "a calculated one from the Materials Project", "before_relaxation": {"space_group": "P-3m1", "cell": {"a": 3.892, "c": 6.634}, "sites": [["Co", "1a", 0, 0, 0], ["I", "2d", "1/3", "2/3", 0.2228]]}}, "values": {"volume_Å3_per_atom": 31.28, "density_g_per_cm3": 5.53, "formation_energy_eV_per_atom": -0.277, "band_gap_eV": 2.0, "least_direct_gap_eV": 2.02, "formation_energy_with_spin_orbit_eV_per_atom": -0.26, "band_gap_with_spin_orbit_eV": 1.68, "magnetic_order": "antiferromagnetic", "net_spin_moment_μB_per_formula_unit": 0.0, "largest_atomic_spin_moment_μB": 2.62}, "measured": ["Measured at an unlisted temperature: a = 3.960 Å and c = 6.650 Å (Wyckoff, Crystal Structures, volume 1, 1963; COD 9009100). The relaxed volume is 3.9% larger. Only the cell is compared, since that entry's coordinates are uncertain."], "notes_on_the_results": {"notes": ["Relaxed CoI₂: space group P-3m1, 3 atoms in the primitive cell, 31.28 Å³ per atom, 5.53 g/cm³", "Neighbours: Co has 6 I at 2.81 Å [CoI₆ octahedron]. I has 3 Co at 2.81 Å.", "The strongest bonds, judged by their lengths, form layers, and the shortest contact between those is I–I at 4.21 Å.", "Formation energy: −0.277 eV per atom, from Co's fitted energy and solid I₂ (space group Cmce).", "Magnetism: antiferromagnetic, with no net moment. Spins are parallel out to 4.04 Å, and opposed in all of the Co–Co pairs at 6.64 Å and in none at 7.00 Å. The spins form alternating (001) layers, 6.6 Å apart. The moments within atomic spheres, whose radii are about 0.4 of each atom's shortest bond and so grow with it, are Co ±2.62, I ±0.11 μB.", "This is the lowest state found from seven collinear starts. On the structure relaxed from parallel spins, rougher runs with fewer k-points give the states these energies in meV per Co, by the share of Co–Co pairs that are opposed: this order (none at 4.04 Å, all at 6.66 Å and none at 7.00 Å), −4.1; 2/3 at 4.04 Å, all at 6.66 Å and 1/3 at 7.00 Å, −3.5; 2/3 at 4.04 Å, none at 6.66 Å and 1/3 at 7.00 Å, −3.0; 2/3 at 4.04 Å, none at 6.66 Å and 2/3 at 7.00 Å, −0.4; parallel, 0. With each relaxed and with the full k-points, this state lies 4.3 meV per Co below parallel spins. The list leaves out further states, from +0.9 up.", "Occupations of the d shells' natural orbitals, out of 1 for each spin, with U = 2.3 eV on Co: Co, majority 1.00 × 5 and minority 0.99 × 2, 0.18 × 2, 0.03.", "These electrons may settle in several states, and this is the lowest that a search found in this cell.", "Band gap (r²SCAN+U+rVV10): 2.00 eV, indirect. The least direct gap is 2.02 eV. That is in the zone of the magnetic cell, which is twice as large as the crystal's primitive cell and folds its bands.", "Band gap in r²SCAN+U+rVV10, with spin–orbit coupling: 1.68 eV, against 2.00 eV without it.", "Spin moments in μB with the coupling (and without it, on the same k-mesh), given without their signs, and started from the ground state's own along c: Co 2.62 (2.62). Orbital moments aren't counted.", "In r²SCAN+U+rVV10 the coupling raises the formation energy by 0.017 eV per atom, to −0.260."]}, "run_times": {"this_calculation": ["r²SCAN+U+rVV10 single point, 20 runs: from 4 s (3 atoms, 75 k-points, light settings) to 22 s (12 atoms, 36 k-points, spin-polarised, light settings) on 4 vCPUs, summing to 3.7 min.", "r²SCAN+U+rVV10 single point (12 atoms, 48 k-points, spin-polarised, light settings): 16 s on 16 vCPUs (Intel Xeon).", "r²SCAN+U+rVV10 search for the lowest filling of the orbitals, 3 runs (36 k-points, spin-polarised, light settings): from 5 s (6 atoms) to 36 s (3 atoms) on 4 vCPUs (AMD EPYC), summing to 52 s.", "r²SCAN+U+rVV10 relaxation (3 atoms, 144 k-points, spin-polarised, 11 steps): 1.8 min on 4 vCPUs (AMD EPYC).", "r²SCAN+U+rVV10 relaxation, 3 runs (spin-polarised): from 34 s (3 atoms, 450 k-points, 10 steps) to 93 s (6 atoms, 225 k-points, 8 steps) on 16 vCPUs, summing to 3.3 min.", "r²SCAN+U+rVV10 single point with band energies, 2 runs (6 atoms, 225 k-points, spin-polarised): 8 s (bands at 36 k-points) and 12 s (bands at 59 k-points) on 16 vCPUs (AMD EPYC).", "r²SCAN+U+rVV10+SOC single point with band energies (6 atoms, 36 k-points, bands at 10 k-points): 59 s on 4 vCPUs (AMD EPYC).", "r²SCAN+U+rVV10+SOC single point with band energies (6 atoms, 36 k-points, with a search for the band edges over many further k-points): 66 s on 16 vCPUs (AMD EPYC).", "Together these used 1.8 vCPU-hours."]}}